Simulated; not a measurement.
{"material": "amorphous SiO₂/largely crystalline HfO₂ with an oxide layer of 75% V and 25% Nb", "family": "dipole layers between amorphous silica and largely crystalline hafnia", "design": {"dopant": "V", "codopant": "Nb", "share": 25}, "added_cations_1e14_per_cm2": {"Nb": 1.81, "V": 5.44}, "method": "Learned potentials made this structure. NEP89 quenched the two films, and PET-MAD relaxed them, and then, with every mass set to 25 u, melted the middle of the stack at 5000 K, held it at 3200 K for 4.5 ps, cooled it to 1400 K in 9 ps and then to 100 K, and relaxed it. r²SCAN at 500 eV (PAW, Γ point, dipole correction) then relaxed it for up to 12 steps, towards 0.12 eV/Å. Atoms tagged 0 stayed where the potentials put them, and those tagged 2 moved as one body. The undoped stacks' and crystalline oxides' values were calculated beforehand in the DFT code, with the same PAW files. A threshold shift is the vacuum step of a blank, which is the same stack with a layer of HfO₂, less this stack's.", "check_against_measurements": "This method missed its check: for six elements, differences between mean shifts were 0.32 V off, where 0.25 was allowed and predicting no change gives 0.44. That supports a large change's direction, and not its size. The other quantities are unchecked. No measured shift was compared for Nb. No measured shift was compared for V.", "limits": "There is no silicon channel, gate metal or fixed charge, and the layer was put at the interface by hand. The potentials have no explicit long-range electrostatics. PET-MAD's energies favour large dipoles more than r²SCAN's do, so it probably exaggerates differences between layers. The slab's free faces can set its gap. The melt's height is fixed by an assumed volume for each oxide, which the added thickness mostly repeats.", "note": "This is one small glass. Its step scatters from glass to glass by 0.6 to 1.2 V, depending on the layer, so only the mean of many is a prediction. A state's shares are as the DFT code divides it among the atoms, and another division would give other shares.", "zero_of_the_shifts": "The blank only adds HfO₂ to HfO₂, which should shift nothing, yet its vacuum step lies 0.26 ± 0.05 V from that of the stack with no layer, for an unknown cause. So the zero of these shifts is unsure by about that much, and those from the blank were mostly more negative than the measured ones.", "threshold_shift_of_all_cells_V": {"mean": -0.271, "standard_error": 0.072, "cells": 125, "mean_from_the_stack_with_no_layer": -0.012}, "r2SCAN": {"vacuum_step_hafnia_less_silica_eV": -1.585, "slab_gap_eV": 2.101, "highest_filled_state_shares": {"Si": 0.0, "O": 0.94, "Hf": 0.05, "V": 0.0, "Nb": 0.0}, "lowest_empty_state_shares": {"Si": 0.0, "O": 0.26, "Hf": 0.03, "V": 0.7, "Nb": 0.01}, "threshold_shift_V": 0.058, "largest_force_left_eV_per_angstrom": 0.078, "dopants": {"Nb": {"effective_coordination_number": 4.62, "oxygen_bond_angstrom": 1.914, "share_of_its_oxygens_on_Si": 0.18, "share_of_its_oxygens_on_Hf": 0.36}, "V": {"effective_coordination_number": 3.9, "oxygen_bond_angstrom": 1.72, "share_of_its_oxygens_on_Si": 0.17, "share_of_its_oxygens_on_Hf": 0.5}}, "Si_O_Si_bridges": 45, "oxygens_on_one_Si": 6, "O_O_bonds": 0}, "structure_from_the_learned_potentials": {"cell_angstrom": [10.5, 10.5, 30.0], "elements": "Si Si O O Si O Si O Si Si O O O O O O Si O O Si O O Si O O O O O Si O O O O Si O O Si Si O O Si O Si Si O O Si Si O O O O O O Si O O O O O O O Si O O Si O Si Si O O Si O O O Hf Hf O Hf Hf O Hf Hf O O O O O O Hf O O O O O O O O O Hf Hf O O O Hf Hf O O O Hf O O O O Hf O Hf O O Hf Hf O Hf Hf Hf Hf O O O O O Hf O Hf O O O O O Hf O O O Hf V O O O Nb O O V O V O O Nb V O O V O O O O O O O V O O O", "tags": "1010111100011110001000011011000000011001111000111010100111000110000100011122122211121221221112212221211211121222212111221211212111222211212111221111111111111111111111111111", "positions_angstrom": [[0.78, 3.914, 11.75], [3.743, 7.962, 6.166], [8.525, 10.043, 16.501], [6.683, 7.696, 8.061], [9.453, 6.283, 11.86], [1.228, 7.871, 9.474], [6.058, 8.349, 11.102], [2.71, 5.625, 9.225], [7.82, 4.75, 7.219], [2.595, 2.684, 7.496], [5.491, 1.182, 6.332], [2.724, 1.142, 12.421], [0.698, 0.147, 13.483], [8.482, 6.143, 14.764], [6.046, 9.593, 10.094], [7.615, 5.301, 8.738], [2.109, 6.927, 8.476], [10.08, 1.79, 8.332], [6.132, 6.879, 10.424], [6.416, 6.373, 8.946], [4.412, 10.348, 8.294], [3.906, 3.559, 7.815], [4.159, 0.345, 6.758], [7.378, 8.494, 11.963], [4.76, 8.238, 12.06], [9.396, 4.462, 7.056], [4.568, 2.98, 12.619], [4.603, 1.134, 10.697], [6.806, 7.455, 6.449], [1.114, 6.364, 7.344], [6.284, 1.548, 8.829], [2.072, 2.208, 8.932], [2.573, 7.153, 5.314], [4.028, 4.717, 8.936], [5.128, 5.672, 8.283], [0.204, 3.493, 10.28], [10.095, 8.046, 9.6], [6.64, 1.864, 7.264], [7.368, 5.939, 6.194], [2.365, 4.123, 11.676], [1.13, 1.198, 12.356], [8.019, 5.583, 12.21], [8.896, 8.976, 12.121], [9.496, 8.738, 6.521], [3.752, 9.564, 5.866], [1.523, 3.654, 6.822], [4.267, 1.43, 12.227], [0.587, 2.073, 9.575], [4.577, 4.182, 10.346], [0.493, 5.216, 5.126], [4.255, 5.639, 12.566], [6.892, 3.44, 6.986], [0.547, 2.666, 12.753], [9.544, 8.254, 8.082], [1.056, 6.641, 5.752], [9.522, 6.675, 10.276], [9.578, 9.23, 10.629], [0.672, 0.98, 10.787], [3.296, 7.754, 7.73], [2.926, 1.389, 6.605], [8.011, 1.134, 6.866], [8.5, 8.897, 20.934], [3.945, 4.258, 11.833], [10.473, 7.84, 5.569], [5.292, 7.533, 5.834], [9.605, 1.288, 6.838], [10.063, 10.273, 6.456], [5.346, 0.403, 9.487], [0.107, 3.94, 6.118], [7.954, 8.522, 5.979], [10.096, 2.412, 5.73], [4.616, 7.079, 13.191], [3.324, 5.659, 20.996], [0.6, 9.502, 21.27], [1.916, 4.028, 23.057], [8.636, 0.527, 24.439], [3.923, 3.71, 20.849], [4.635, 7.533, 22.863], [3.389, 0.529, 24.448], [6.05, 2.278, 23.338], [1.899, 7.39, 20.01], [3.418, 10.383, 17.218], [1.582, 0.551, 20.216], [9.887, 4.031, 22.852], [0.698, 2.138, 21.315], [9.886, 0.53, 22.856], [4.685, 2.282, 24.815], [6.493, 1.701, 15.327], [4.635, 0.533, 22.86], [0.803, 5.779, 23.338], [5.688, 4.132, 16.811], [6.906, 4.042, 14.477], [7.153, 2.143, 17.731], [9.884, 7.53, 22.853], [1.916, 7.531, 23.058], [7.103, 0.693, 19.805], [9.934, 2.282, 24.813], [7.494, 9.28, 24.862], [7.493, 5.775, 24.867], [7.001, 7.606, 20.137], [6.05, 9.279, 23.34], [5.272, 4.036, 19.358], [4.896, 0.24, 18.526], [2.243, 2.279, 24.874], [10.303, 7.711, 20.624], [8.951, 0.388, 20.923], [6.068, 6.158, 21.247], [2.244, 9.28, 24.873], [8.772, 4.014, 19.284], [3.388, 7.529, 24.45], [7.165, 0.529, 23.047], [4.635, 4.036, 22.863], [1.915, 0.529, 23.06], [0.381, 5.727, 21.235], [0.803, 2.279, 23.342], [4.617, 6.394, 16.432], [6.874, 10.5, 17.732], [6.929, 6.071, 18.304], [9.935, 9.275, 24.813], [8.639, 7.526, 24.439], [10.194, 3.79, 20.746], [7.492, 2.277, 24.862], [4.887, 0.408, 20.612], [3.865, 7.648, 20.885], [0.802, 9.278, 23.341], [8.943, 5.67, 18.011], [7.166, 4.029, 23.048], [5.721, 9.075, 21.174], [6.024, 6.847, 13.956], [2.052, 0.603, 18.299], [7.162, 7.527, 23.055], [3.388, 4.029, 24.449], [9.934, 5.776, 24.81], [8.638, 4.026, 24.438], [1.81, 3.923, 20.066], [9.528, 1.789, 15.174], [4.685, 5.78, 24.824], [5.684, 2.345, 21.199], [2.242, 5.78, 24.869], [7.122, 2.812, 19.679], [10.368, 8.713, 18.734], [8.519, 2.434, 21.129], [4.687, 9.282, 24.819], [6.048, 5.777, 23.346], [1.88, 5.626, 19.507], [9.354, 7.283, 16.808], [4.883, 7.322, 19.191], [9.696, 7.671, 12.688], [9.764, 0.14, 14.794], [5.12, 0.463, 13.238], [2.898, 8.53, 16.913], [3.121, 7.158, 15.868], [3.287, 1.77, 20.588], [7.325, 5.626, 13.848], [5.541, 9.879, 16.099], [0.406, 9.491, 16.043], [5.103, 5.695, 18.114], [9.772, 8.86, 17.178], [3.75, 1.156, 15.626], [8.348, 4.25, 16.658], [7.0, 3.376, 16.186], [3.24, 9.648, 20.61], [3.124, 5.434, 18.365], [10.136, 0.746, 19.494], [3.471, 7.62, 14.191], [8.788, 6.654, 19.815], [7.2, 8.788, 18.489], [8.72, 10.142, 13.232], [5.246, 0.661, 14.984], [0.411, 5.572, 18.587], [0.114, 5.26, 12.27], [1.869, 6.202, 15.906]]}, "structure_after_r2SCAN": {"cell_angstrom": [10.5, 10.5, 30.0], "elements": "Si Si O O Si O Si O Si Si O O O O O O Si O O Si O O Si O O O O O Si O O O O Si O O Si Si O O Si O Si Si O O Si Si O O O O O O Si O O O O O O O Si O O Si O Si Si O O Si O O O Hf Hf O Hf Hf O Hf Hf O O O O O O Hf O O O O O O O O O Hf Hf O O O Hf Hf O O O Hf O O O O Hf O Hf O O Hf Hf O Hf Hf Hf Hf O O O O O Hf O Hf O O O O O Hf O O O Hf V O O O Nb O O V O V O O Nb V O O V O O O O O O O V O O O", "tags": "1010111100011110001000011011000000011001111000111010100111000110000100011122122211121221221112212221211211121222212111221211212111222211212111221111111111111111111111111111", "positions_angstrom": [[0.815, 3.898, 11.744], [3.743, 7.962, 6.166], [8.556, 10.062, 16.558], [6.683, 7.696, 8.061], [9.505, 6.27, 11.851], [1.238, 7.879, 9.471], [6.077, 8.34, 11.108], [2.71, 5.624, 9.227], [7.82, 4.75, 7.219], [2.595, 2.684, 7.496], [5.491, 1.182, 6.332], [2.751, 1.118, 12.471], [0.704, 0.146, 13.497], [8.552, 6.146, 14.773], [6.056, 9.587, 10.101], [7.615, 5.301, 8.738], [2.109, 6.927, 8.476], [10.08, 1.79, 8.332], [6.14, 6.876, 10.424], [6.416, 6.373, 8.946], [4.412, 10.348, 8.294], [3.906, 3.559, 7.815], [4.159, 0.345, 6.758], [7.407, 8.47, 11.956], [4.801, 8.216, 12.094], [9.396, 4.462, 7.056], [4.601, 2.963, 12.62], [4.606, 1.101, 10.72], [6.806, 7.455, 6.449], [1.114, 6.364, 7.344], [6.284, 1.548, 8.829], [2.072, 2.208, 8.932], [2.573, 7.153, 5.314], [4.028, 4.717, 8.936], [5.128, 5.672, 8.283], [0.206, 3.478, 10.288], [10.107, 8.046, 9.593], [6.64, 1.864, 7.264], [7.368, 5.939, 6.194], [2.4, 4.065, 11.646], [1.156, 1.193, 12.371], [8.089, 5.542, 12.217], [8.919, 8.956, 12.119], [9.496, 8.738, 6.521], [3.752, 9.564, 5.866], [1.523, 3.654, 6.822], [4.291, 1.41, 12.252], [0.592, 2.065, 9.578], [4.601, 4.172, 10.334], [0.493, 5.216, 5.126], [4.266, 5.61, 12.565], [6.892, 3.44, 6.986], [0.575, 2.664, 12.762], [9.544, 8.254, 8.082], [1.056, 6.641, 5.752], [9.546, 6.67, 10.27], [9.595, 9.224, 10.63], [0.701, 0.976, 10.797], [3.296, 7.754, 7.73], [2.926, 1.389, 6.605], [8.011, 1.134, 6.866], [8.568, 8.911, 20.998], [3.974, 4.231, 11.821], [10.473, 7.84, 5.569], [5.292, 7.533, 5.834], [9.605, 1.288, 6.838], [10.063, 10.273, 6.456], [5.348, 0.397, 9.491], [0.107, 3.94, 6.118], [7.954, 8.522, 5.979], [10.096, 2.412, 5.73], [4.662, 7.035, 13.204], [3.365, 5.669, 21.068], [0.65, 9.516, 21.332], [1.966, 4.039, 23.124], [8.685, 0.538, 24.506], [3.97, 3.724, 20.916], [4.684, 7.544, 22.93], [3.438, 0.54, 24.515], [6.099, 2.29, 23.405], [1.969, 7.404, 20.064], [3.476, 10.443, 17.268], [1.647, 0.562, 20.28], [9.936, 4.043, 22.92], [0.748, 2.141, 21.382], [9.935, 0.541, 22.924], [4.734, 2.294, 24.882], [6.553, 1.71, 15.396], [4.684, 0.544, 22.928], [0.852, 5.79, 23.406], [5.797, 4.16, 16.858], [7.047, 4.012, 14.522], [7.244, 2.158, 17.799], [9.933, 7.542, 22.92], [1.965, 7.542, 23.125], [7.158, 0.712, 19.872], [9.983, 2.293, 24.88], [7.543, 9.291, 24.929], [7.542, 5.786, 24.934], [7.071, 7.642, 20.213], [6.099, 9.29, 23.408], [5.321, 4.052, 19.416], [4.946, 0.264, 18.589], [2.292, 2.291, 24.941], [10.372, 7.723, 20.676], [9.013, 0.407, 20.987], [6.106, 6.188, 21.3], [2.293, 9.291, 24.94], [8.822, 4.06, 19.37], [3.437, 7.541, 24.517], [7.214, 0.54, 23.114], [4.684, 4.048, 22.93], [1.964, 0.541, 23.127], [0.451, 5.737, 21.296], [0.852, 2.29, 23.409], [4.643, 6.409, 16.518], [6.915, 10.519, 17.794], [6.993, 6.064, 18.343], [9.984, 9.287, 24.88], [8.688, 7.537, 24.506], [10.255, 3.8, 20.81], [7.541, 2.288, 24.929], [4.952, 0.425, 20.677], [3.926, 7.652, 20.954], [0.851, 9.29, 23.408], [9.005, 5.696, 18.073], [7.215, 4.04, 23.115], [5.781, 9.096, 21.247], [6.072, 6.778, 13.959], [2.118, 0.632, 18.371], [7.211, 7.538, 23.122], [3.437, 4.04, 24.516], [9.983, 5.788, 24.877], [8.687, 4.038, 24.505], [1.875, 3.929, 20.134], [9.526, 1.769, 15.159], [4.734, 5.791, 24.892], [5.744, 2.367, 21.26], [2.291, 5.791, 24.936], [7.187, 2.833, 19.737], [10.417, 8.728, 18.777], [8.576, 2.447, 21.19], [4.736, 9.293, 24.886], [6.097, 5.788, 23.413], [1.946, 5.638, 19.569], [9.354, 7.309, 16.856], [4.937, 7.342, 19.249], [9.727, 7.656, 12.682], [9.772, 0.123, 14.799], [5.158, 0.472, 13.288], [2.958, 8.598, 16.921], [3.17, 7.192, 15.914], [3.346, 1.781, 20.658], [7.406, 5.59, 13.859], [5.576, 9.903, 16.149], [0.424, 9.481, 16.065], [5.166, 5.716, 18.189], [9.801, 8.878, 17.223], [3.814, 1.215, 15.682], [8.451, 4.258, 16.721], [7.103, 3.38, 16.241], [3.304, 9.659, 20.668], [3.177, 5.424, 18.426], [10.188, 0.763, 19.552], [3.524, 7.56, 14.223], [8.841, 6.681, 19.884], [7.238, 8.811, 18.556], [8.738, 10.11, 13.243], [5.297, 0.688, 15.031], [0.471, 5.607, 18.658], [0.189, 5.27, 12.254], [1.908, 6.25, 16.005]]}, "run_times": ["melt and quench of 2 cells with the learned potential PET-MAD, 64 runs (172 atoms): 3,737 to 7,446 s each on 4 vCPUs (AMD EPYC, Intel Xeon).", "r²SCAN relaxation, 128 runs (172 atoms): 113 to 1,363 s each on 16 vCPUs (AMD EPYC, Intel Xeon).", "HSE06 single point, 4 runs (172 atoms): 660 to 1,230 s each on 16 vCPUs (AMD EPYC, Intel Xeon)."]}